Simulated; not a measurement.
{"formula": "Na3Si17", "space_group": "Fd-3m", "property": "relaxed structure and ground state", "method": {"name": "revPBE+D3", "program": "dft", "in_general": "The crystal is relaxed with density functional theory in a plane-wave PAW code, using revPBE+D3, with spin. That is revPBE, a GGA functional, with the D3(BJ) correction for dispersion forces. DFT starts from a learned potential's guess (PET-MAD or PET-OMat) where that lies near the starting structure, and from the starting structure too where the guess goes far. A few collinear magnetic orders are tried wherever a moment survives, and the relaxation keeps the starting symmetry unless such an order lowers it. All this is at 0 K, for perfectly ordered crystals, without zero-point energy, spin–orbit coupling or a Hubbard U."}, "values": {"volume_Å3_per_atom": 19.29, "density_g_per_cm3": 2.35, "formation_energy_eV_per_atom": -0.03, "band_gap_eV": 0.0, "magnetic_order": "none"}, "structure": {"origin_choice": 2, "cell": {"a": 14.56}, "sites": [["Na", "8a", 0.125, 0.125, 0.125], ["Na", "16d", 0.5, 0.5, 0.5], ["Si", "8b", 0.375, 0.375, 0.375], ["Si", "32e", 0.2819, 0.2819, 0.2819], ["Si", "96g", 0.0674, 0.0674, 0.8715]], "relaxed_in": "revPBE+D3", "starting_structure": "a measured one from the Crystallography Open Database", "before_relaxation": {"space_group": "Fd-3m", "origin_choice": 2, "cell": {"a": 14.716}, "sites": [["Na", "8a", 0.125, 0.125, 0.125], ["Na", "16d", 0.5, 0.5, 0.5], ["Si", "8b", 0.375, 0.375, 0.375], ["Si", "32e", 0.282, 0.282, 0.282], ["Si", "96g", 0.0674, 0.0674, 0.8712]]}}, "measured": ["Measured at an unlisted temperature: a = 14.716 Å (Stefanoski et al., Crystal Growth & Design, 2013; COD 4507227). The relaxed volume is 3.1% smaller. In the measured cell, the relaxed fractional coordinates put every atom within 0.01 Å of its measured place."], "notes_on_the_results": {"notes": ["Relaxed Na₃Si₁₇: space group Fd-3m, 40 atoms in the primitive cell, 19.29 Å³ per atom, 2.35 g/cm³", "Neighbours: Na1 has 28 Si (12 at 3.88 and 16 at 3.96 Å). Na2 has 20 Si (2 at 3.15, 6 at 3.24 and 12 at 3.34 Å). Si1 has 4 Si at 2.35 Å and 4 Na at 3.15 Å. Si2 has 4 Si at 2.35 Å and 3 Na at 3.24 Å. Si3 has 4 Si (2 at 2.33, 1 at 2.35 and 1 at 2.37 Å) and 2 Na at 3.34 Å [2 more Na at 3.88 to 3.96 Å].", "Formation energy: −0.030 eV per atom, from bcc Na (space group Im-3m) and Si (space group Fd-3m).", "Magnetism: no moments survive from a start with parallel spins.", "Band gap (revPBE+D3): none, so it is a metal. Its Fermi level lies about 0.8 eV above a gap of about 0.8 eV, with 6 electrons between them for every 40 atoms. The density of states at the Fermi level, averaged over about 0.1 eV, is 0.29 per eV per atom."]}, "run_times": {"this_calculation": ["The learned potential PET-MAD, first guess at the structure, which DFT may not use (40 atoms): 10 s on 4 vCPUs (Intel Xeon).", "revPBE+D3 single point, 2 runs (40 atoms): 18 s (4×4×4 k-mesh, light settings) and 19 s (16 k-points, spin-polarised) on 4 vCPUs.", "revPBE+D3 single point (40 atoms, 4×4×4 k-mesh, spin-polarised, light settings): 7 s on 16 vCPUs (AMD EPYC).", "revPBE+D3 relaxation, 2 runs (40 atoms): 12 s (4×4×4 k-mesh, 5 steps) and 17 s (5×5×5 k-mesh, 3 steps) on 16 vCPUs.", "revPBE+D3 single point with band energies (40 atoms, 4×4×4 k-mesh, bands at 32 k-points): 14 s on 16 vCPUs (Intel Xeon).", "s-dftd3, D3 dispersion energies at several volumes (40 atoms): 1 s on 4 vCPUs (Intel Xeon).", "Together these used 17 vCPU-minutes."]}}